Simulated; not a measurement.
{"formula": "Rb2K(CO3)2", "space_group": "C2/m", "property": "relaxed structure and formation energy", "method": {"name": "r²SCAN", "program": "dft", "known_error": "On oxides and halides in our tests, it missed measured formation enthalpies by 0.07 eV per atom and volumes by 1% on average. Its competing phases and elements may have used any of our builds. Put on one zero, their energies agreed within 0.13 meV per atom in nine of ten, but about one magnetic run in fifty ended in another state."}, "notes": ["A learned potential took the relaxation's first steps, and DFT finished it. No distortion of lower symmetry was looked for, except any that an order of spins or orbitals brings, so the crystal may be unstable against one.", "The hull is built from a list of measured and predicted phases of these elements, in the same method. Most of those were relaxed by a learned potential and then loosely by DFT, which in a few left the potential's cell as it was.", "The states at the Fermi level are averaged over about 0.1 eV.", "A label such as O1 counts that element's sites, in the structure's order.", "The formation energy is relative to bcc Rb, bcc K, graphite and O₂ molecules.", "Our list of phases has no other structure of this formula, so none was compared.", "r²SCAN can give a metal moments that are too large, or that the real one lacks, and can choose the wrong order."], "caution": "Some of these results are doubtful; see the notes after them.", "structure": {"cell": {"a": 10.386, "b": 5.725, "c": 7.289, "beta": 121.59}, "sites": [["Rb", "4i", 0.2032, 0, 0.6797], ["K", "2a", 0, 0, 0], ["C", "4i", 0.4474, 0, 0.252], ["O", "4i", 0.3053, 0, 0.1769], ["O", "8j", 0.0188, 0.3064, 0.288]], "relaxed_in": "r²SCAN", "before_relaxation": {"source": "a calculated one from the Alexandria database", "space_group": "C2/m", "cell": {"a": 10.494, "b": 5.782, "c": 7.548, "beta": 120.26}, "sites": [["Rb", "4i", 0.2003, 0, 0.6763], ["K", "2a", 0, 0, 0], ["C", "4i", 0.4495, 0, 0.2481], ["O", "4i", 0.3084, 0, 0.1721], ["O", "8j", 0.0205, 0.3062, 0.285]]}}, "values": {"formation_energy_eV_per_atom": -1.735, "energy_above_hull_meV_per_atom": 21, "cohesive_energy_eV_per_atom": 4.88, "band_gap_eV": 0.0, "states_at_fermi_level_per_eV_per_atom": 0.79, "unenhanced_sommerfeld_coefficient_mJ_per_K2_per_mol_of_atoms": 1.86, "density_g_per_cm3": 2.97, "volume_Å3_per_atom": 16.78, "magnetic_order": "ferromagnetic", "kind_of_order_is_decided_in_this_method": false, "net_moment_μB_per_formula_unit": 1.0, "dimensions_of_bonding": 3, "is_polar": false, "nearest_neighbours_Å": {"C–O": 1.28, "K–O": 2.66, "Rb–O": 2.98}, "neighbours": {"Rb": "9 O at 2.98 to 3.20 Å", "K": "6 O (4 at 2.66 and 2 at 2.73 Å) [KO₆ octahedron, angles 82 to 98°]", "C": "3 O at 1.28 Å", "O1": "1 C at 1.28 Å, 1 K at 2.73 Å and 3 Rb (2 at 3.06 and 1 at 3.20 Å)", "O2": "1 C at 1.28 Å, 1 K at 2.66 Å and 3 Rb (1 at 2.98, 1 at 3.00 and 1 at 3.03 Å)"}, "shortest_distances_of_other_pairs_Å": {"Rb–C": 3.39, "Rb–Rb": 3.62, "Rb–K": 3.88}, "lowest_mixture_of_other_formulas": [{"formula": "Rb2C2O5", "space_group": "P2_1", "share_of_atoms": 0.409, "formation_energy_eV_per_atom": -1.755, "structure_is_from": "our own calculations"}, {"formula": "K2CO3", "space_group": "P2_1/c", "share_of_atoms": 0.273, "formation_energy_eV_per_atom": -1.914, "structure_is_from": "the Materials Project"}, {"formula": "Rb2CO3", "space_group": "P2_1/c", "share_of_atoms": 0.273, "formation_energy_eV_per_atom": -1.885, "structure_is_from": "the Materials Project"}, {"formula": "O2", "space_group": "C2/m", "share_of_atoms": 0.045, "formation_energy_eV_per_atom": -0.028, "structure_is_from": "the Materials Project"}], "energy_above_that_mixture_meV_per_atom": 21}, "notes_on_the_results": {"notes": ["The relaxed crystal is itself among the listed phases, one from Alexandria.", "The magnetic order is undecided, since a rougher run with opposed spins, which are slight within the atomic spheres, ended near or below parallel spins and wasn't followed up.", "Its Fermi level lies about 0.1 eV above a gap of about 0.6 eV, with 1 electron between them for every 11 atoms, and about 0.1 eV below a gap of about 4.8 eV, with 1 hole between them for every 11 atoms. The crystal's carriers and moments are those of holes in its anions' p bands. A functional without exact exchange spreads such holes too far, and so can a hybrid on the same symmetric structure. A real crystal would probably trap them, on single anions or in bonds between two, and not be a magnetic metal."]}, "run_times": {"relaxation_and_ground_state": ["The learned potential PET-MAD, first guess at the structure, which DFT may not use (11 atoms): 16 s on 4 vCPUs (AMD EPYC).", "r²SCAN single point, 8 runs (11 atoms): from 12 s (100 k-points, light settings) to 32 s (100 k-points, spin-polarised, light settings) on 4 vCPUs (Intel Xeon), summing to 3.0 min.", "r²SCAN single point, 5 runs: from 11 s (11 atoms, 100 k-points, spin-polarised, light settings) to 16 s (11 atoms, 480 k-points) on 16 vCPUs, summing to 64 s.", "r²SCAN relaxation (11 atoms, 240 k-points, spin-polarised, 6 steps): 26 s on 16 vCPUs (Intel Xeon).", "r²SCAN single point with band energies, 2 runs (11 atoms, 480 k-points, spin-polarised): 30 s (bands at 10 k-points) and 39 s (bands at 320 k-points) on 16 vCPUs (Intel Xeon).", "Together these used 55 vCPU-minutes."]}}